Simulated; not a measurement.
{"formula": "HfRh3", "space_group": "Pm-3m", "property": "sound speeds, the Debye temperature, and rough estimates of the thermal conductivity", "method": {"name": "Christoffel's equation for sound, starting from the crystal as relaxed in rev-vdW-DF2", "program": "VASP 6.6.1", "run_in": "rev-vdW-DF2", "by_quantity": ["Debye temperature, longitudinal speed of sound, transverse speed of sound: rev-vdW-DF2, from the elastic constants"], "in_general": "The elastic constants, from strained cells in the ground state's own method, give the speeds and the Debye temperature. Cahill's model gives the conductivity of a glass, and Slack's formula a rough one for the crystal, with no scattering calculated and the anharmonicity guessed from Poisson's ratio. In our test on 51 measured crystals, with r²SCAN's elastic constants, Slack's was typically off by a factor of 2.6, either way. The ground state's own program gives the stresses. Our own scripts fit the elastic constants to them, and apply the published formulas."}, "values": {"longitudinal_sound_speed_of_a_polycrystal_in_km/s": 5.44, "shear_sound_speed_of_a_polycrystal_in_km/s": 3.01, "Debye_mean_of_the_sound_speeds_in_km/s": 3.33, "highest_sound_speed_in_any_direction_in_km/s": 5.76, "lowest_sound_speed_in_any_direction_in_km/s": 2.47, "acoustic_impedance_of_a_polycrystal_in_MRayl": 73.1, "Debye_temperature_from_the_elastic_constants_in_K": 401, "least_lattice_thermal_conductivity_at_300_K_by_Cahill's_model_in_W/(m_K)": 0.93, "lattice_thermal_conductivity_at_300_K_by_Slack's_formula_in_W/(m_K)": null}, "structure": {"cell": {"a": 3.919}, "sites": [["Hf", "1a", 0, 0, 0], ["Rh", "3c", 0, 0.5, 0.5]], "relaxed_in": "rev-vdW-DF2", "starting_structure": "a measured one from the Crystallography Open Database"}, "notes_on_the_results": {"notes": ["Sound, from the elastic constants by VASP's rev-vdW-DF2: in a polycrystal 5.44 km/s lengthwise and 3.01 in shear, from a bulk modulus of 235 GPa, a shear modulus of 122 GPa and a density of 13.44 g/cm³. Its acoustic impedance is 73.1 MRayl.", "The three waves' speeds in km/s are 5.07, 3.43 and 3.43 along a. Over all directions they range from 2.47 to 5.76.", "Debye temperature: 401 K, from a mean speed of 3.33 km/s, which is over the single crystal's directions and weights the slowest waves most.", "Cahill's model gives 0.93 W/(m K) at 300 K for the conductivity that its lattice would have as a glass, which is roughly the least that it could have.", "In rev-vdW-DF2 it is a metal, whose electrons carry and scatter heat, so Slack's estimate is left out."]}, "run_times": {"this_calculation": ["The learned potential PET-OMat, finite-difference Hessian to precondition DFT's relaxation, 2 runs (4 atoms): 1 s each on 4 vCPUs (AMD EPYC).", "VASP, rev-vdW-DF2 relaxation in a fixed cell for the elastic constants, 2 runs (4 atoms, 19×19×19 k-mesh, 1 step): 5.7 to 5.9 min each on 16 vCPUs (AMD EPYC).", "Together these used 3.1 vCPU-hours."]}}